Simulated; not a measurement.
{"formula": "ScPtAl", "space_group": "Pnma", "property": "orbital make-up of the electronic states", "method": {"name": "r²SCAN, with Löwdin's projections of the states", "program": "our DFT code", "known_error": "In our tests on 61 crystals, our DFT code and VASP agreed within 0.05 eV on a centre and 1 point on a share nine times in ten, but another choice of orbitals often changes a share by 10 to 60% of itself, and typically moves a centre by 0.1 eV, or by 0.3 for an early metal's d and 0.7 for a metal's p."}, "notes": ["Our DFT code projects the states on free atoms' orbitals, made orthogonal by Löwdin's method, and our own script averages over energy, so counts and shares are approximate.", "A shell's centre is the mean energy of the middle 80% of its filled states, over all its element's atoms, and its marks are the means around their 10% and 90% points. Its count includes its share of the bonds, so a formally empty shell has one too.", "Energies are from the Fermi level, and states are counted down to −12 eV, or −17 for Sc 3d and Al 3p. A shell may have gaps between its marks, so its centre is a mean and needn't be a level. Weight in a distant band can pull a mark far out, and the centre too.", "Densities of states are of both spins, and are converged to about 5%, except beside narrow peaks and in dips. Those at the Fermi level are averaged over about 0.1 eV, so beside a steep edge they take in its tail.", "The rest of the states lies in shells that aren't named, such as most elements' outer s, or in no orbital, as between the atoms. Most metals' empty p shells aren't projected on, so their neighbours' counts and shares take in part of that weight.", "The d shell of Sc is wide enough to take in part of the neighbours' states, so its weight in the filled states and at the Fermi level can be too high.", "These states are calculated without spin–orbit coupling, which would split Pt 5d."], "caution": "The crystal's structure or ground state is in some doubt; see the notes after the results.", "structure": {"cell": {"a": 6.468, "b": 4.301, "c": 7.535}, "sites": [["Sc", "4c", 0.0258, 0.25, 0.1827], ["Pt", "4c", 0.2623, 0.25, 0.8847], ["Al", "4c", 0.1496, 0.25, 0.5621]], "relaxed_in": "r²SCAN", "starting_structure": "a calculated one from the Open Quantum Materials Database"}, "values": {"filled_shells": {"Sc 3d": {"electrons_per_atom": 1.8, "centre_eV": -2.47, "lower_mark_eV": -5.6, "upper_mark_eV": -0.4}, "Pt 5d": {"electrons_per_atom": 9.0, "centre_eV": -4.2, "lower_mark_eV": -5.4, "upper_mark_eV": -3.0}, "Al 3p": {"electrons_per_atom": 2.4, "centre_eV": -3.41, "lower_mark_eV": -6.7, "upper_mark_eV": -0.6}}, "states_at_the_fermi_level_per_eV_per_atom": 0.44, "mean_states_per_eV_per_atom_in_ranges_from_the_fermi_level": {"−1.5 to 0 eV": 0.47, "−0.3 to 0 eV": 0.39, "0 to 0.3 eV": 0.54, "0 to 1.5 eV": 0.68}, "shares_at_the_fermi_level_percent": {"Sc 3d": 46, "Al 3p": 28, "Pt 5d": 10, "the rest": 16}, "states_at_the_fermi_level_per_eV_per_atom_of_its_element": {"Sc 3d": 0.61, "Pt 5d": 0.13, "Al 3p": 0.37}}, "ground_state": {"method": "r²SCAN", "program": "our DFT code", "energy_above_hull_meV_per_atom": 0, "magnetic_order": "none"}, "notes_on_the_results": {"notes": ["Within 1.5 eV of the Fermi level the density of states, per eV and atom and averaged over about 0.1 eV, is highest (1.53) at +1.40 eV. Within 1.5 eV of the Fermi level it is lowest (0.31) at the lower end of that range.", "The remaining notes are on the crystal's structure and ground state.", "Learned potentials relaxed some other structures of this formula and put them higher, and DFT didn't calculate them, so one may still be lower."]}, "run_times": {"this_property": ["Our DFT code, r²SCAN single point with density of states (12 atoms, 240 k-points, 1,350-point k-mesh for the density of states): 16 s on 16 vCPUs (AMD EPYC)."]}}